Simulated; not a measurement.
{"formula": "Hf5PtZn4", "space_group": "P4/mmm", "property": "optical response and colour of a metal", "method": {"name": "r²SCAN", "program": "dft", "known_error": "In our tests on 21 metals, its reflectance near 633 nm missed the measured one by 4 percentage points in the median, but by 19 to 28 in copper, TiN and AuAl₂, and in an earlier test by 38 in VN."}, "notes": ["The spectrum is that of independent particles, without local fields or spin–orbit coupling. The free electrons' damping isn't calculated, but taken as 0.1 eV. The transitions between bands are smeared by 0.1 eV, and their lifetimes, which would smooth peaks and dips, are left out.", "A reflectance is a flat surface's at normal incidence, and the colour is that of its mirror reflection in daylight. They and ε are means over polarisations. The film is free-standing and has that mean ε, and the sunlight is AM1.5G. The sphere is far smaller than the wavelength, and a value for a range is a mean over photon energy.", "The lowest plasmon is taken as the first energy at which ε₁ rises through zero with an ε₂ under 2, or under 5 if that zero is sharp. The strongest peak of energy loss can lie far higher. Over 8 eV ε₁ often grazes zero, so the plasmon can be many eV wide, and another zero could have counted. Its energy hasn't been tested against measurement."], "values": {"unscreened_plasma_energy_of_free_electrons_eV": 2.95, "least_unscreened_plasma_energy_over_polarisations_eV": 2.16, "polarisation_of_plasmon_and_onset": "across c", "lowest_plasmon_eV": 15.94, "interband_onset_eV": null, "reflectance_percent": {"450 nm": 54, "550 nm": 57, "633 nm": 57, "650 nm": 57}, "permittivity_at_633_nm": {"ε1": 1.1, "ε2": 25}, "interband_ε2": {"0.5 eV": 50, "0.75 eV": 38, "1 eV": 35, "1.25 eV": 28, "1.5 eV": 27, "2 eV": 25, "3 eV": 13, "5 eV": 9.4}, "colour_CIELAB": {"L*": 80, "a*": -1, "b*": 3, "C*": 3}, "sunlight_absorbed_by_an_opaque_piece_percent": 43, "daylight_through_a_10_nm_film_percent": 20, "width_of_hyperbolic_range_eV": 0.0, "absorption_of_a_small_sphere_in_water_um2_per_um3": {"400 to 700 nm": 15, "700 to 1350 nm": 4.5}, "mean_interband_ε2_from_800_to_2500_nm": 34}, "structure": {"cell": {"a": 3.32, "c": 16.114}, "sites": [["Hf", "1a", 0, 0, 0], ["Hf", "2g", 0, 0, 0.1997], ["Hf", "2g", 0, 0, 0.4003], ["Pt", "1d", 0.5, 0.5, 0.5], ["Zn", "2h", 0.5, 0.5, 0.0997], ["Zn", "2h", 0.5, 0.5, 0.2978]], "relaxed_in": "r²SCAN", "starting_structure": "a calculated one from the Alexandria database"}, "ground_state": {"method": "r²SCAN", "program": "dft", "energy_above_hull_meV_per_atom": 55, "magnetic_order": "none"}, "notes_on_the_results": {"notes": ["The free electrons' plasma energy is 2.95 eV (3.3 across c and 2.2 along c). The plasmon is given for light polarised across c, where the crystal conducts best. That polarisation's ε₁ first rises through zero at 0.68 eV, but with an ε₂ of 37 that is too damped to count as a plasmon. The lowest zero that is sharp, or has little loss, is the plasmon at 15.94 eV.", "For light polarised across c, the ε₂ of the transitions between bands is already over 1 at 0.3 eV, the lowest energy that is looked at, so no onset is given. A clear window, in which it stays under 1 just above the plasmon, is looked for only where the plasmon lies under 5 eV.", "At 633 nm, depending on the polarisation, it reflects 56% across c and 59% along c, a contrast of 3 points.", "The absorption of a small sphere of it in water has no strong, clear peak between 0.5 and 5 eV, but rises to 52 μm² per μm³ by 5 eV. The sphere's plasmon needs ε₁ near −3.5 and a small ε₂.", "From 6.64 eV to 7.36 eV, ε₁ is negative for one polarisation and positive for another, and that is the widest of several such stretches. But to count as hyperbolic it has to be larger in size than ε₂ in both, and no such range is 0.05 eV wide. Within that stretch it comes nearest at 7.01 eV, where ε is −0.24 + 5.7i across c and 0.23 + 5.9i along c."]}, "run_times": {"this_property": ["r²SCAN single point with independent-particle optics (10 atoms, 324 k-points, 162-point k-mesh for the optics, 183 bands, k·p interpolation between the k-points): 1.8 min on 4 vCPUs (Intel Xeon)."]}}